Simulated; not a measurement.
{"material": "MoN on H-terminated diamond(001)", "family": "contacts to diamond", "design": {"semiconductor": "diamond", "face": "(001)", "contact": "MoN", "termination": "H"}, "name": "MoN on H-terminated diamond(001)", "semiconductor": "diamond", "semiconductor_face": "(001)", "contact": "MoN", "contact_structure": "rock salt", "contact_space_group": "Fm-3m", "spin": "none, so any magnetic order is left out", "terminating_element": "H", "segregated_element": null, "method": "Periodic cells of alternating semiconductor and contact, each with two interfaces and its own orientation of the contact, which takes the strain. The learned potential PET-MAD chose each cell's endings and arrangement. Our DFT code then relaxed all but the semiconductor's middle in r²SCAN (PAW, 480 eV). The shape in which cell 1 was searched couldn't hold the diamond's dimers in straight rows, so after its relaxation it was doubled, its dimers were aligned, and the potential and then r²SCAN relaxed it again, on the same k-points. A barrier joins r²SCAN's Fermi level to the bulk's HSE06 band edges through the electrostatic potential in that middle, with spin–orbit coupling in the valence edge. It and the interface energy are means of the cell's two interfaces. The interface energy is against the bulk semiconductor and a bulk supercell of the strained contact that is free to distort, at the chemical potentials given, which are in the middle of any range that is left free, and against the pure element for any added atoms. That supercell has the area in which the cell was searched, and is at least 8 Å thick. The interface energy with no reservoir has each cell at the potentials that favour it least, of those that the two crystals allow. A relaxation has settled once its forces are under 0.12 eV/Å and the next step promises under 0.03 eV, or once they are under 0.35 eV/Å and two steps have gained under 0.03 eV.", "check_against_measurements": {"summary": "This method failed its comparison with measurements on such contacts. Against published hole barriers of 38 contacts on bare or terminated diamond, it was 0.62 eV off (root mean square), and 0.31 eV too high on average. The difference between two contacts or terminations was 0.66 eV off, which ties with the 0.67 eV of predicting none. Compounds and interface energies are unchecked. That comparison came before terminated faces were made to keep their order, and a rerun of most of those cases was no better. The calculated gap is 5.30 eV, against a measured 5.47 (as quoted by Baumann and Nemanich, Journal of Applied Physics 83, 2072, 1998). So these values are this method's, and aren't known to be a real contact's.", "properties": {}}, "notes": ["every interface is clean and at 0 K; the search lets the outer 3 to 4 Å of each crystal mix, which for a reactive metal can take up most or all of the contact, as that may be only 11 Å thick", "the search is short and can miss the lowest arrangement, and the barriers have no image lowering or band bending", "the k-mesh is shifted to leave out the zone's centre, so states at a band's very edge aren't sampled; a negative barrier means that the Fermi level lies in the band, and its size is rough", "VASP supplied the band edges' small steps from the k-mesh to the true extrema, and the spin–orbit shift", "each face has one terminating atom for each of its outer atoms, and the search favoured arrangements that keep that layer on it under the contact"], "caution": "Some of these results are doubtful; see the notes after them.", "electron_barrier_eV": 4.89, "hole_barrier_eV": 0.41, "hse06_band_gap_eV": 5.3, "interface_energy_J_per_m2": 0.7, "interface_energy_with_no_reservoir_J_per_m2": 0.79, "values_are": "means over the cells", "cells_without_a_result": 0, "barrier_standard_error_eV": 0.1, "barrier_standard_error_is": "from the 0.14 eV by which such a contact's cells usually scatter", "chemical_potentials_against_the_elements_eV": {"C": 0.0, "Mo": -0.08, "N": -0.08}, "cells": [{"contact_face": "(111)", "contact_strains_percent": [-1.2, -4.9], "area_angstrom2": 76.1, "formula": "C264H24Mo50N60", "electron_barrier_eV": 4.86, "hole_barrier_eV": 0.44, "interface_energy_J_per_m2": 0.58, "rough_electron_barriers_at_the_semiconductors_upper_and_lower_faces_from_the_field_in_its_middle_eV": [4.77, 4.94], "k_mesh": [6, 2, 1], "largest_force_eV_per_angstrom": 0.295, "relaxation_settled": false, "thickest_mixed_layer_angstrom": 0.0, "contact_atoms": 110, "contact_atoms_over_3.6_angstrom_from_the_semiconductors": 103, "structure_from_the_learned_potential": {"lattice_angstrom": [[-5.035, 0.0, 0.0], [-5.035, -15.106, 0.0], [3.08, 2.952, 38.022]], "species": ["N", "N", "N", "N", "N", "Mo", "Mo", "Mo", "Mo", "Mo", "N", "N", "N", "N", "N", "H", "H", "H", "H", "H", "H", "C", "C", "C", "C", "C", "C", "C", "C", "C", "C", "C", "C", "C", "C", "C", "C", "C", "C", "C", "C", "C", "C", "C", "C", "C", "C", "C", "C", "C", "C", "C", "C", "C", "C", "C", "C", "C", "C", "C", "C", "C", "C", "C", "C", "C", "C", "C", "C", "C", "C", "C", "C", "C", "C", "C", "C", "C", "C", "C", "C", "C", "C", "C", "C", "C", "C", "C", "C", "C", "C", "C", "C", "C", "C", "C", "C", "C", "C", "C", "C", "C", "C", "C", "C", "C", "C", "C", "C", "C", "C", "C", "C", "C", "C", "C", "C", "C", "C", "C", "C", "C", "C", "C", "C", "C", "C", "C", "C", "C", "C", "C", "C", "C", "C", "C", "C", "C", "C", "C", "C", "C", "C", "C", "C", "C", "C", "C", "C", "C", "C", "C", "C", "H", "H", "H", "H", "H", "H", "N", "N", "N", "N", "N", "Mo", "Mo", "Mo", "Mo", "Mo", "N", "N", "N", "N", "N", "Mo", "Mo", "Mo", "Mo", "Mo", "N", "N", "N", "N", "N", "Mo", "Mo", "Mo", "Mo", "Mo", "N", "N", "N", "N", "N", "Mo", "Mo", "Mo", "Mo", "Mo", "N", "N", "N", "N", "N", "Mo", "Mo", "Mo", "Mo", "Mo", "N", "N", "N", "N", "N", "H", "H", "H", "H", "H", "H", "C", "C", "C", "C", "C", "C", "C", "C", "C", "C", "C", "C", "C", "C", "C", "C", "C", "C", "C", "C", "C", "C", "C", "C", "C", "C", "C", "C", "C", "C", "C", "C", "C", "C", "C", "C", "C", "C", "C", "C", "C", "C", "C", "C", "C", "C", "C", "C", "C", "C", "C", "C", "C", "C", "C", "C", "C", "C", "C", "C", "C", "C", "C", "C", "C", "C", "C", "C", "C", "C", "C", "C", "C", "C", "C", "C", "C", "C", "C", "C", "C", "C", "C", "C", "C", "C", "C", "C", "C", "C", "C", "C", "C", "C", "C", "C", "C", "C", "C", "C", "C", "C", "C", "C", "C", "C", "C", "C", "C", "C", "C", "C", "C", "C", "C", "C", "C", "C", "C", "C", "C", "C", "C", "C", "C", "C", "C", "C", "C", "C", "C", "C", "H", "H", "H", "H", "H", "H", "N", "N", "N", "N", "N", "Mo", "Mo", "Mo", "Mo", "Mo", "N", "N", "N", "N", "N", "Mo", "Mo", "Mo", "Mo", "Mo", "N", "N", "N", "N", "N", "Mo", "Mo", "Mo", "Mo", "Mo", "N", "N", "N", "N", "N", "Mo", "Mo", "Mo", "Mo", "Mo"], "cartesian_positions_angstrom": [[-5.264, -2.761, -14.552], [-2.775, -7.302, -14.376], [-2.78, -1.238, -14.536], [-5.26, -5.824, -14.529], [-2.705, -4.296, -14.482], [-4.429, -1.27, -13.096], [-4.412, -4.277, -13.136], [-6.927, -5.786, -13.068], [-4.441, -7.303, -13.059], [-1.894, -2.781, -13.133], [-2.74, -7.3, -11.931], [-2.714, -4.269, -11.978], [-5.25, -2.782, -11.985], [-2.723, -1.268, -11.993], [-5.236, -5.781, -11.959], [-3.748, -6.288, -9.829], [-3.736, -1.258, -9.838], [-6.328, -3.771, -9.834], [-6.312, -6.287, -9.833], [-3.745, -3.773, -9.832], [-1.3, -1.262, -9.835], [-3.326, -1.259, -8.829], [-3.321, -6.287, -8.825], [-6.752, -3.774, -8.829], [-1.71, -1.26, -8.825], [-6.745, -6.29, -8.831], [-3.326, -3.772, -8.826], [-3.682, -7.549, -8.018], [-6.395, -5.031, -8.016], [-3.681, -0.002, -8.011], [-3.679, -2.515, -8.011], [-1.356, -2.521, -8.012], [-3.679, -5.03, -8.012], [-2.517, -2.517, -7.023], [-2.519, -0.001, -7.023], [-5.038, -5.033, -7.203], [-2.518, -5.036, -7.022], [-2.516, -7.548, -7.032], [-5.036, -2.526, -7.201], [-2.519, -1.259, -6.181], [-2.519, -3.776, -6.17], [-5.036, -6.298, -6.282], [-5.036, -3.784, -6.27], [-2.52, -6.295, -6.172], [-5.035, -1.259, -6.284], [-1.249, -3.78, -5.333], [-1.248, -1.26, -5.342], [-6.283, -6.294, -5.337], [-3.788, -1.258, -5.34], [-3.788, -3.778, -5.331], [-3.791, -6.294, -5.335], [-3.787, -5.038, -4.446], [-6.284, -5.039, -4.447], [-1.248, -0.002, -4.449], [-6.282, -7.554, -4.45], [-1.248, -2.517, -4.45], [-3.788, -2.515, -4.449], [-5.036, -5.036, -3.561], [-5.036, -2.518, -3.561], [-2.518, -5.036, -3.561], [-2.518, -2.518, -3.561], [-2.518, 0.0, -3.561], [0.0, 0.0, -3.561], [-5.036, -3.777, -2.67], [-5.036, -1.259, -2.67], [-2.518, -3.777, -2.67], [-2.518, -1.259, -2.67], [-5.036, -6.294, -2.67], [-2.518, -6.294, -2.67], [-3.777, -6.294, -1.78], [-3.777, -3.777, -1.78], [-6.294, -6.294, -1.78], [-6.294, -3.777, -1.78], [-1.259, -1.259, -1.78], [-3.777, -1.259, -1.78], [-3.777, -5.036, -0.89], [-3.777, -2.518, -0.89], [-6.294, -5.036, -0.89], [-1.259, -2.518, -0.89], [-1.259, 0.0, -0.89], [-3.777, 0.0, -0.89], [-2.518, -7.553, 0.0], [-2.518, -5.036, 0.0], [-5.036, -7.553, 0.0], [-5.036, -5.036, 0.0], [-5.036, -2.518, 0.0], [-2.518, -2.518, 0.0], [-2.518, -6.294, 0.89], [-2.518, -3.777, 0.89], [-5.036, -6.294, 0.89], [-5.036, -3.777, 0.89], [-5.036, -1.259, 0.89], [-2.518, -1.259, 0.89], [-3.777, -1.259, 1.78], [-6.294, -6.294, 1.78], [-1.259, -1.259, 1.78], [-3.777, -6.294, 1.78], [-3.777, -3.777, 1.78], [-1.259, -3.777, 1.78], [-6.294, -7.553, 2.67], [-6.294, -5.036, 2.67], [-3.777, -7.553, 2.67], [-3.777, -5.036, 2.67], [-3.777, -2.518, 2.67], [-1.259, -2.518, 2.67], [-2.518, -2.518, 3.561], [-5.036, -7.553, 3.561], [-5.036, -2.518, 3.561], [-2.518, -7.553, 3.561], [-2.518, -5.036, 3.561], [-5.036, -5.036, 3.561], [-5.037, -6.295, 4.445], [-5.036, -3.776, 4.445], [-2.519, -6.296, 4.451], [-2.519, -1.258, 4.456], [-5.037, -1.258, 4.448], [-2.518, -3.779, 4.452], [-6.283, -6.292, 5.34], [-3.791, -3.774, 5.338], [-1.246, -1.259, 5.339], [-3.791, -6.293, 5.34], [-3.793, -1.259, 5.339], [-6.281, -3.774, 5.34], [-6.287, -5.032, 6.229], [-3.792, -5.032, 6.227], [-3.791, -2.517, 6.227], [-1.248, -2.516, 6.228], [-1.244, 0.0, 6.226], [-6.282, -7.553, 6.228], [-2.519, -7.553, 7.067], [-2.522, -5.039, 7.064], [-5.037, -2.52, 7.168], [-5.039, -5.036, 7.168], [-2.521, -2.519, 7.065], [-5.038, -7.554, 7.17], [-2.518, -6.295, 7.918], [-5.037, -1.261, 8.095], [-5.044, -3.775, 8.091], [-2.525, -3.779, 7.915], [-5.039, -6.293, 8.094], [-2.519, -1.256, 7.913], [-6.401, -3.778, 8.904], [-1.357, -1.254, 8.905], [-6.39, -6.291, 8.91], [-3.686, -6.289, 8.905], [-3.687, -3.777, 8.904], [-3.682, -1.264, 8.907], [-6.745, -7.554, 9.722], [-1.704, 0.002, 9.726], [-1.716, -5.034, 9.725], [-3.331, -5.032, 9.722], [-6.76, -2.515, 9.704], [-3.336, -2.525, 9.723], [-1.28, -0.001, 10.729], [-6.317, -7.552, 10.726], [-6.32, -5.031, 10.727], [-3.768, -5.025, 10.722], [-1.296, -2.517, 10.707], [-3.768, -2.528, 10.723], [-4.945, -4.391, 12.892], [-2.272, -2.912, 13.036], [-2.263, -5.884, 13.03], [-4.901, -1.268, 13.021], [-4.913, -7.509, 13.036], [-3.166, -1.571, 13.908], [-3.186, -7.209, 13.933], [-5.477, -2.866, 13.941], [-5.49, -5.909, 13.961], [-3.262, -4.417, 14.101], [-6.499, -4.397, 15.49], [-3.964, -2.877, 15.441], [-3.973, -5.913, 15.471], [-1.489, -1.398, 15.448], [-6.533, -7.378, 15.469], [-5.71, -5.914, 16.767], [-3.172, -4.394, 16.83], [-5.692, -2.86, 16.745], [-3.167, -1.336, 16.716], [-3.164, -7.468, 16.732], [-1.466, -4.38, 18.197], [-4.037, -2.799, 18.042], [-1.488, -1.396, 18.036], [-6.534, -7.424, 18.115], [-4.063, -6.008, 18.098], [-4.73, -7.615, 19.484], [-2.374, -5.94, 19.46], [-4.507, -4.363, 19.335], [-2.397, -2.746, 19.438], [-4.642, -1.108, 19.746], [-5.584, -5.836, 20.594], [-2.965, -4.336, 20.809], [-5.61, -2.897, 20.625], [-3.015, -1.418, 21.038], [-3.269, -7.262, 20.948], [-1.15, -1.412, 22.087], [-6.396, -7.247, 22.014], [-4.017, -5.7, 22.134], [-6.248, -4.399, 22.1], [-4.016, -2.961, 22.156], [-7.779, -10.315, -14.555], [-5.294, -14.851, -14.374], [-5.294, -8.793, -14.522], [-7.779, -13.375, -14.535], [-5.223, -11.847, -14.472], [-6.945, -8.824, -13.09], [-6.929, -11.827, -13.131], [-9.446, -13.337, -13.067], [-6.959, -14.854, -13.057], [-4.41, -10.333, -13.128], [-5.261, -14.85, -11.922], [-5.233, -11.819, -11.961], [-7.765, -10.333, -11.989], [-5.244, -8.822, -11.972], [-7.75, -13.332, -11.972], [-6.322, -13.857, -9.828], [-6.31, -8.816, -9.841], [-8.788, -11.33, -9.831], [-8.784, -13.854, -9.828], [-6.314, -11.339, -9.833], [-3.746, -8.808, -9.836], [-6.74, -8.815, -8.838], [-6.748, -13.851, -8.825], [-8.358, -11.331, -8.828], [-3.319, -8.807, -8.832], [-8.358, -13.853, -8.825], [-6.746, -11.336, -8.831], [-6.392, -15.106, -8.01], [-8.711, -12.592, -8.016], [-6.391, -7.553, -8.024], [-6.39, -10.074, -8.022], [-3.68, -10.068, -8.021], [-6.394, -12.592, -8.014], [-5.036, -10.068, -7.215], [-5.039, -7.554, -7.214], [-7.552, -12.588, -7.022], [-5.034, -12.59, -7.206], [-5.036, -15.098, -7.2], [-7.552, -10.073, -7.032], [-5.034, -8.811, -6.283], [-5.036, -11.325, -6.284], [-7.552, -13.849, -6.17], [-7.553, -11.328, -6.173], [-5.036, -13.838, -6.271], [-7.554, -8.811, -6.188], [-3.79, -11.329, -5.338], [-3.787, -8.812, -5.339], [-8.823, -13.845, -5.332], [-6.284, -8.811, -5.341], [-6.281, -11.329, -5.337], [-6.283, -13.846, -5.332], [-6.284, -12.585, -4.447], [-8.822, -12.585, -4.448], [-3.788, -7.553, -4.449], [-8.823, -15.106, -4.449], [-3.788, -10.07, -4.45], [-6.282, -10.069, -4.451], [-7.553, -12.589, -3.561], [-7.553, -10.071, -3.561], [-5.035, -12.589, -3.561], [-5.035, -10.071, -3.561], [-5.035, -7.553, -3.561], [-2.518, -7.553, -3.561], [-7.553, -11.33, -2.67], [-7.553, -8.812, -2.67], [-5.035, -11.33, -2.67], [-5.035, -8.812, -2.67], [-7.553, -13.848, -2.67], [-5.035, -13.848, -2.67], [-6.294, -13.848, -1.78], [-6.294, -11.33, -1.78], [-8.812, -13.848, -1.78], [-8.812, -11.33, -1.78], [-3.777, -8.812, -1.78], [-6.294, -8.812, -1.78], [-6.294, -12.589, -0.89], [-6.294, -10.071, -0.89], [-8.812, -12.589, -0.89], [-3.777, -10.071, -0.89], [-3.777, -7.553, -0.89], [-6.294, -7.553, -0.89], [-5.035, -15.106, 0.0], [-5.035, -12.589, 0.0], [-7.553, -15.106, 0.0], [-7.553, -12.589, 0.0], [-7.553, -10.071, 0.0], [-5.035, -10.071, 0.0], [-5.035, -13.848, 0.89], [-5.035, -11.33, 0.89], [-7.553, -13.848, 0.89], [-7.553, -11.33, 0.89], [-7.553, -8.812, 0.89], [-5.035, -8.812, 0.89], [-6.294, -8.812, 1.78], [-8.812, -13.848, 1.78], [-3.777, -8.812, 1.78], [-6.294, -13.848, 1.78], [-6.294, -11.33, 1.78], [-3.777, -11.33, 1.78], [-8.812, -15.106, 2.67], [-8.812, -12.589, 2.67], [-6.294, -15.106, 2.67], [-6.294, -12.589, 2.67], [-6.294, -10.071, 2.67], [-3.777, -10.071, 2.67], [-5.035, -10.071, 3.561], [-7.553, -15.106, 3.561], [-7.553, -10.071, 3.561], [-5.035, -15.106, 3.561], [-5.035, -12.589, 3.561], [-7.553, -12.589, 3.561], [-7.554, -13.849, 4.456], [-7.553, -11.328, 4.452], [-5.036, -13.848, 4.448], [-5.037, -8.812, 4.444], [-7.555, -8.811, 4.451], [-5.036, -11.33, 4.446], [-8.827, -13.848, 5.34], [-6.281, -11.334, 5.34], [-3.791, -8.813, 5.34], [-6.281, -13.847, 5.339], [-6.283, -8.815, 5.341], [-8.826, -11.333, 5.338], [-8.826, -12.59, 6.227], [-6.283, -12.591, 6.229], [-6.286, -10.075, 6.229], [-3.791, -10.074, 6.226], [-3.792, -7.553, 6.229], [-8.83, -15.107, 6.227], [-5.037, -15.106, 7.173], [-5.036, -12.585, 7.169], [-7.557, -10.067, 7.064], [-7.556, -12.587, 7.066], [-5.038, -10.071, 7.167], [-7.554, -15.105, 7.065], [-5.037, -13.845, 8.095], [-7.553, -8.81, 7.918], [-7.557, -11.327, 7.916], [-5.042, -11.33, 8.092], [-7.554, -13.848, 7.916], [-5.039, -8.814, 8.093], [-8.72, -11.33, 8.904], [-3.686, -8.816, 8.904], [-8.719, -13.842, 8.908], [-6.391, -13.847, 8.908], [-6.398, -11.33, 8.907], [-6.39, -8.816, 8.91], [-8.356, -15.107, 9.707], [-3.328, -7.553, 9.712], [-3.328, -12.583, 9.719], [-6.752, -12.589, 9.716], [-8.365, -10.074, 9.719], [-6.75, -10.073, 9.725], [-3.76, -7.554, 10.712], [-8.775, -15.106, 10.713], [-8.791, -12.579, 10.722], [-6.322, -12.586, 10.718], [-3.764, -10.076, 10.719], [-6.316, -10.074, 10.725], [-7.466, -11.944, 12.904], [-4.794, -10.467, 13.022], [-4.78, -13.434, 13.023], [-7.423, -8.822, 13.026], [-7.426, -15.062, 13.048], [-5.685, -9.128, 13.898], [-5.7, -14.759, 13.934], [-8.0, -10.418, 13.943], [-8.01, -13.463, 13.969], [-5.781, -11.972, 14.102], [-9.018, -11.95, 15.49], [-6.481, -10.429, 15.439], [-6.488, -13.466, 15.475], [-4.011, -8.953, 15.441], [-9.051, -14.93, 15.47], [-8.226, -13.467, 16.77], [-5.69, -11.945, 16.831], [-8.21, -10.412, 16.743], [-5.687, -8.888, 16.713], [-5.68, -15.022, 16.736], [-3.984, -11.932, 18.198], [-6.556, -10.35, 18.041], [-4.008, -8.948, 18.031], [-9.051, -14.977, 18.118], [-6.581, -13.562, 18.102], [-7.25, -15.168, 19.488], [-4.891, -13.491, 19.462], [-7.024, -11.914, 19.335], [-4.913, -10.298, 19.437], [-7.157, -8.66, 19.744], [-8.103, -13.385, 20.592], [-5.484, -11.887, 20.811], [-8.126, -10.446, 20.623], [-5.53, -8.968, 21.037], [-5.787, -14.812, 20.951], [-3.667, -8.965, 22.093], [-8.913, -14.799, 22.008], [-6.538, -13.251, 22.134], [-8.764, -11.944, 22.099], [-6.532, -10.51, 22.158]]}, "structure_relaxed_in_r2scan": {"lattice_angstrom": [[-5.035, 0.0, 0.0], [-5.035, -15.106, 0.0], [3.1, 3.07, 38.603]], "species": ["N", "N", "N", "N", "N", "Mo", "Mo", "Mo", "Mo", "Mo", "N", "N", "N", "N", "N", "H", "H", "H", "H", "H", "H", "C", "C", "C", "C", "C", "C", "C", "C", "C", "C", "C", "C", "C", "C", "C", "C", "C", "C", "C", "C", "C", "C", "C", "C", "C", "C", "C", "C", "C", "C", "C", "C", "C", "C", "C", "C", "C", "C", "C", "C", "C", "C", "C", "C", "C", "C", "C", "C", "C", "C", "C", "C", "C", "C", "C", "C", "C", "C", "C", "C", "C", "C", "C", "C", "C", "C", "C", "C", "C", "C", "C", "C", "C", "C", "C", "C", "C", "C", "C", "C", "C", "C", "C", "C", "C", "C", "C", "C", "C", "C", "C", "C", "C", "C", "C", "C", "C", "C", "C", "C", "C", "C", "C", "C", "C", "C", "C", "C", "C", "C", "C", "C", "C", "C", "C", "C", "C", "C", "C", "C", "C", "C", "C", "C", "C", "C", "C", "C", "C", "C", "C", "C", "H", "H", "H", "H", "H", "H", "N", "N", "N", "N", "N", "Mo", "Mo", "Mo", "Mo", "Mo", "N", "N", "N", "N", "N", "Mo", "Mo", "Mo", "Mo", "Mo", "N", "N", "N", "N", "N", "Mo", "Mo", "Mo", "Mo", "Mo", "N", "N", "N", "N", "N", "Mo", "Mo", "Mo", "Mo", "Mo", "N", "N", "N", "N", "N", "Mo", "Mo", "Mo", "Mo", "Mo", "N", "N", "N", "N", "N", "H", "H", "H", "H", "H", "H", "C", "C", "C", "C", "C", "C", "C", "C", "C", "C", "C", "C", "C", "C", "C", "C", "C", "C", "C", "C", "C", "C", "C", "C", "C", "C", "C", "C", "C", "C", "C", "C", "C", "C", "C", "C", "C", "C", "C", "C", "C", "C", "C", "C", "C", "C", "C", "C", "C", "C", "C", "C", "C", "C", "C", "C", "C", "C", "C", "C", "C", "C", "C", "C", "C", "C", "C", "C", "C", "C", "C", "C", "C", "C", "C", "C", "C", "C", "C", "C", "C", "C", "C", "C", "C", "C", "C", "C", "C", "C", "C", "C", "C", "C", "C", "C", "C", "C", "C", "C", "C", "C", "C", "C", "C", "C", "C", "C", "C", "C", "C", "C", "C", "C", "C", "C", "C", "C", "C", "C", "C", "C", "C", "C", "C", "C", "C", "C", "C", "C", "C", "C", "H", "H", "H", "H", "H", "H", "N", "N", "N", "N", "N", "Mo", "Mo", "Mo", "Mo", "Mo", "N", "N", "N", "N", "N", "Mo", "Mo", "Mo", "Mo", "Mo", "N", "N", "N", "N", "N", "Mo", "Mo", "Mo", "Mo", "Mo", "N", "N", "N", "N", "N", "Mo", "Mo", "Mo", "Mo", "Mo"], "cartesian_positions_angstrom": [[-5.274, -2.81, -14.899], [-2.862, -7.414, -14.657], [-2.897, -1.392, -14.993], [-5.256, -5.87, -14.853], [-2.673, -4.304, -14.796], [-4.39, -1.387, -13.386], [-4.352, -4.273, -13.47], [-6.871, -5.644, -13.25], [-4.217, -7.216, -12.947], [-1.846, -2.768, -13.498], [-2.554, -7.268, -12.181], [-2.635, -4.237, -12.289], [-5.204, -2.778, -12.343], [-2.703, -1.204, -12.382], [-5.166, -5.747, -12.197], [-3.753, -6.286, -9.838], [-3.753, -1.257, -9.839], [-6.317, -3.775, -9.841], [-6.318, -6.296, -9.839], [-3.751, -3.776, -9.84], [-1.277, -1.26, -9.839], [-3.327, -1.257, -8.834], [-3.327, -6.292, -8.835], [-6.74, -3.775, -8.835], [-1.706, -1.256, -8.835], [-6.742, -6.297, -8.834], [-3.327, -3.776, -8.834], [-3.68, -7.552, -8.024], [-6.388, -5.036, -8.025], [-3.682, 0.002, -8.024], [-3.682, -2.517, -8.024], [-1.35, -2.515, -8.024], [-3.682, -5.034, -8.023], [-2.515, -2.517, -7.031], [-2.516, 0.001, -7.033], [-5.035, -5.035, -7.221], [-2.516, -5.034, -7.031], [-2.514, -7.554, -7.029], [-5.034, -2.517, -7.218], [-2.517, -1.257, -6.182], [-2.517, -3.776, -6.179], [-5.034, -6.294, -6.29], [-5.034, -3.778, -6.289], [-2.517, -6.293, -6.179], [-5.036, -1.258, -6.287], [-1.244, -3.777, -5.34], [-1.247, -1.259, -5.34], [-6.279, -6.295, -5.342], [-3.788, -1.26, -5.341], [-3.789, -3.777, -5.341], [-3.789, -6.295, -5.341], [-3.791, -5.036, -4.451], [-6.28, -5.036, -4.451], [-1.245, 0.001, -4.451], [-6.281, -7.553, -4.45], [-1.245, -2.518, -4.451], [-3.79, -2.518, -4.45], [-5.036, -5.036, -3.561], [-5.036, -2.518, -3.561], [-2.518, -5.036, -3.561], [-2.518, -2.518, -3.561], [-2.518, 0.0, -3.561], [0.0, 0.0, -3.561], [-5.036, -3.777, -2.67], [-5.036, -1.259, -2.67], [-2.518, -3.777, -2.67], [-2.518, -1.259, -2.67], [-5.036, -6.294, -2.67], [-2.518, -6.294, -2.67], [-3.777, -6.294, -1.78], [-3.777, -3.777, -1.78], [-6.294, -6.294, -1.78], [-6.294, -3.777, -1.78], [-1.259, -1.259, -1.78], [-3.777, -1.259, -1.78], [-3.777, -5.036, -0.89], [-3.777, -2.518, -0.89], [-6.294, -5.036, -0.89], [-1.259, -2.518, -0.89], [-1.259, 0.0, -0.89], [-3.777, 0.0, -0.89], [-2.518, -7.553, 0.0], [-2.518, -5.036, 0.0], [-5.036, -7.553, 0.0], [-5.036, -5.036, 0.0], [-5.036, -2.518, 0.0], [-2.518, -2.518, 0.0], [-2.518, -6.294, 0.89], [-2.518, -3.777, 0.89], [-5.036, -6.294, 0.89], [-5.036, -3.777, 0.89], [-5.036, -1.259, 0.89], [-2.518, -1.259, 0.89], [-3.777, -1.259, 1.78], [-6.294, -6.294, 1.78], [-1.259, -1.259, 1.78], [-3.777, -6.294, 1.78], [-3.777, -3.777, 1.78], [-1.259, -3.777, 1.78], [-6.294, -7.553, 2.67], [-6.294, -5.036, 2.67], [-3.777, -7.553, 2.67], [-3.777, -5.036, 2.67], [-3.777, -2.518, 2.67], [-1.259, -2.518, 2.67], [-2.518, -2.518, 3.561], [-5.036, -7.553, 3.561], [-5.036, -2.518, 3.561], [-2.518, -7.553, 3.561], [-2.518, -5.036, 3.561], [-5.036, -5.036, 3.561], [-5.036, -6.294, 4.443], [-5.037, -3.777, 4.442], [-2.518, -6.294, 4.454], [-2.519, -1.259, 4.453], [-5.036, -1.259, 4.442], [-2.518, -3.777, 4.452], [-6.28, -6.294, 5.338], [-3.792, -3.777, 5.335], [-1.245, -1.259, 5.337], [-3.792, -6.294, 5.338], [-3.792, -1.258, 5.337], [-6.281, -3.78, 5.336], [-6.28, -5.036, 6.23], [-3.79, -5.035, 6.228], [-3.791, -2.519, 6.226], [-1.244, -2.52, 6.225], [-1.246, 0.0, 6.227], [-6.28, -7.553, 6.23], [-2.518, -7.553, 7.067], [-2.518, -5.036, 7.068], [-5.036, -2.519, 7.172], [-5.034, -5.031, 7.174], [-2.517, -2.519, 7.064], [-5.035, -7.553, 7.178], [-2.517, -6.295, 7.919], [-5.036, -1.262, 8.102], [-5.034, -3.774, 8.105], [-2.517, -3.777, 7.917], [-5.034, -6.29, 8.102], [-2.519, -1.26, 7.914], [-6.386, -3.777, 8.908], [-1.353, -1.261, 8.905], [-6.385, -6.292, 8.91], [-3.685, -6.292, 8.911], [-3.683, -3.778, 8.909], [-3.684, -1.262, 8.907], [-6.742, -7.552, 9.72], [-1.708, 0.002, 9.711], [-1.706, -5.033, 9.721], [-3.327, -5.034, 9.724], [-6.743, -2.519, 9.716], [-3.329, -2.519, 9.72], [-1.281, -0.001, 10.715], [-6.318, -7.55, 10.726], [-6.32, -5.032, 10.728], [-3.752, -5.031, 10.729], [-1.284, -2.52, 10.722], [-3.756, -2.522, 10.724], [-4.926, -4.399, 13.063], [-2.285, -2.929, 13.166], [-2.244, -5.918, 13.159], [-4.922, -1.261, 13.128], [-4.935, -7.51, 13.22], [-3.182, -1.622, 13.983], [-3.203, -7.18, 14.106], [-5.444, -2.832, 14.086], [-5.476, -5.904, 14.134], [-3.272, -4.513, 14.301], [-6.446, -4.458, 15.735], [-4.001, -2.848, 15.589], [-4.023, -5.968, 15.703], [-1.443, -1.423, 15.675], [-6.531, -7.372, 15.725], [-5.701, -5.939, 17.073], [-3.11, -4.459, 16.927], [-5.652, -2.894, 16.977], [-3.137, -1.364, 16.913], [-3.145, -7.487, 16.966], [-1.361, -4.382, 18.362], [-3.889, -2.974, 18.141], [-1.51, -1.402, 18.218], [-6.592, -7.474, 18.38], [-3.944, -5.912, 18.285], [-4.754, -7.668, 19.746], [-2.491, -5.793, 19.783], [-4.533, -4.301, 19.678], [-2.453, -2.76, 19.725], [-4.675, -1.147, 20.177], [-5.638, -5.786, 20.85], [-3.036, -4.222, 21.152], [-5.605, -2.911, 20.98], [-2.957, -1.434, 21.283], [-3.301, -7.167, 21.176], [-1.152, -1.362, 22.402], [-6.42, -7.189, 22.305], [-4.098, -5.658, 22.415], [-6.3, -4.412, 22.5], [-4.06, -2.932, 22.541], [-7.789, -10.382, -14.914], [-5.374, -14.939, -14.643], [-5.41, -8.959, -14.987], [-7.786, -13.42, -14.869], [-5.2, -11.864, -14.806], [-6.906, -8.948, -13.366], [-6.873, -11.836, -13.481], [-9.404, -13.219, -13.299], [-6.753, -14.766, -12.923], [-4.377, -10.332, -13.505], [-5.09, -14.822, -12.162], [-5.174, -11.796, -12.304], [-7.731, -10.328, -12.352], [-5.219, -8.748, -12.376], [-7.713, -13.291, -12.212], [-6.312, -13.842, -9.841], [-6.312, -8.815, -9.845], [-8.78, -11.335, -9.844], [-8.785, -13.846, -9.843], [-6.312, -11.332, -9.849], [-3.748, -8.817, -9.837], [-6.737, -8.815, -8.84], [-6.741, -13.846, -8.839], [-8.358, -11.334, -8.837], [-3.324, -8.814, -8.832], [-8.362, -13.846, -8.837], [-6.737, -11.331, -8.843], [-6.385, -15.104, -8.025], [-8.718, -12.59, -8.024], [-6.386, -7.557, -8.024], [-6.384, -10.074, -8.028], [-3.68, -10.075, -8.025], [-6.386, -12.588, -8.027], [-5.033, -10.07, -7.22], [-5.033, -7.555, -7.219], [-7.55, -12.589, -7.033], [-5.036, -12.59, -7.22], [-5.034, -15.105, -7.217], [-7.548, -10.073, -7.032], [-5.034, -8.812, -6.287], [-5.032, -11.33, -6.29], [-7.553, -13.848, -6.18], [-7.552, -11.331, -6.18], [-5.035, -13.846, -6.287], [-7.551, -8.814, -6.18], [-3.788, -11.329, -5.34], [-3.787, -8.811, -5.34], [-8.824, -13.848, -5.34], [-6.28, -8.812, -5.339], [-6.279, -11.329, -5.343], [-6.282, -13.846, -5.34], [-6.28, -12.587, -4.45], [-8.826, -12.589, -4.45], [-3.79, -7.553, -4.45], [-8.826, -15.107, -4.45], [-3.79, -10.07, -4.45], [-6.281, -10.072, -4.45], [-7.553, -12.589, -3.561], [-7.553, -10.071, -3.561], [-5.035, -12.589, -3.561], [-5.035, -10.071, -3.561], [-5.035, -7.553, -3.561], [-2.518, -7.553, -3.561], [-7.553, -11.33, -2.67], [-7.553, -8.812, -2.67], [-5.035, -11.33, -2.67], [-5.035, -8.812, -2.67], [-7.553, -13.848, -2.67], [-5.035, -13.848, -2.67], [-6.294, -13.848, -1.78], [-6.294, -11.33, -1.78], [-8.812, -13.848, -1.78], [-8.812, -11.33, -1.78], [-3.777, -8.812, -1.78], [-6.294, -8.812, -1.78], [-6.294, -12.589, -0.89], [-6.294, -10.071, -0.89], [-8.812, -12.589, -0.89], [-3.777, -10.071, -0.89], [-3.777, -7.553, -0.89], [-6.294, -7.553, -0.89], [-5.035, -15.106, 0.0], [-5.035, -12.589, 0.0], [-7.553, -15.106, 0.0], [-7.553, -12.589, 0.0], [-7.553, -10.071, 0.0], [-5.035, -10.071, 0.0], [-5.035, -13.848, 0.89], [-5.035, -11.33, 0.89], [-7.553, -13.848, 0.89], [-7.553, -11.33, 0.89], [-7.553, -8.812, 0.89], [-5.035, -8.812, 0.89], [-6.294, -8.812, 1.78], [-8.812, -13.848, 1.78], [-3.777, -8.812, 1.78], [-6.294, -13.848, 1.78], [-6.294, -11.33, 1.78], [-3.777, -11.33, 1.78], [-8.812, -15.106, 2.67], [-8.812, -12.589, 2.67], [-6.294, -15.106, 2.67], [-6.294, -12.589, 2.67], [-6.294, -10.071, 2.67], [-3.777, -10.071, 2.67], [-5.035, -10.071, 3.561], [-7.553, -15.106, 3.561], [-7.553, -10.071, 3.561], [-5.035, -15.106, 3.561], [-5.035, -12.589, 3.561], [-7.553, -12.589, 3.561], [-7.554, -13.847, 4.452], [-7.554, -11.33, 4.452], [-5.036, -13.847, 4.442], [-5.037, -8.812, 4.444], [-7.554, -8.812, 4.454], [-5.036, -11.33, 4.442], [-8.828, -13.846, 5.337], [-6.28, -11.327, 5.335], [-3.793, -8.811, 5.338], [-6.28, -13.847, 5.337], [-6.281, -8.811, 5.338], [-8.827, -11.329, 5.335], [-8.827, -12.586, 6.228], [-6.28, -12.586, 6.225], [-6.282, -10.07, 6.228], [-3.79, -10.071, 6.227], [-3.791, -7.553, 6.23], [-8.828, -15.105, 6.227], [-5.037, -15.109, 7.175], [-5.037, -12.588, 7.173], [-7.554, -10.069, 7.067], [-7.553, -12.587, 7.064], [-5.036, -10.074, 7.173], [-7.555, -15.106, 7.064], [-5.034, -13.848, 8.1], [-7.552, -8.811, 7.919], [-7.554, -11.33, 7.916], [-5.035, -11.331, 8.104], [-7.555, -13.846, 7.914], [-5.034, -8.816, 8.102], [-8.719, -11.328, 8.909], [-3.685, -8.813, 8.91], [-8.719, -13.845, 8.908], [-6.386, -13.845, 8.903], [-6.386, -11.329, 8.907], [-6.384, -8.812, 8.91], [-8.363, -15.106, 9.715], [-3.327, -7.553, 9.717], [-3.332, -12.586, 9.72], [-6.747, -12.588, 9.713], [-8.365, -10.071, 9.722], [-6.745, -10.072, 9.718], [-3.754, -7.555, 10.722], [-8.791, -15.105, 10.72], [-8.791, -12.585, 10.726], [-6.323, -12.587, 10.719], [-3.753, -10.073, 10.727], [-6.32, -10.074, 10.723], [-7.444, -11.952, 13.074], [-4.804, -10.483, 13.16], [-4.761, -13.471, 13.16], [-7.44, -8.813, 13.13], [-7.451, -15.063, 13.23], [-5.699, -9.176, 13.98], [-5.718, -14.733, 14.111], [-7.962, -10.384, 14.086], [-7.994, -13.458, 14.141], [-5.786, -12.066, 14.308], [-8.964, -12.013, 15.74], [-6.518, -10.398, 15.588], [-6.541, -13.522, 15.708], [-3.963, -8.975, 15.672], [-9.049, -14.926, 15.73], [-8.219, -13.494, 17.079], [-5.627, -12.014, 16.931], [-8.171, -10.445, 16.976], [-5.655, -8.913, 16.91], [-5.662, -15.043, 16.972], [-3.877, -11.933, 18.367], [-6.409, -10.526, 18.138], [-4.025, -8.95, 18.216], [-9.113, -15.03, 18.391], [-6.462, -13.469, 18.291], [-7.274, -15.229, 19.752], [-5.006, -13.346, 19.789], [-7.054, -11.855, 19.677], [-4.973, -10.313, 19.719], [-7.201, -8.697, 20.164], [-8.156, -13.335, 20.851], [-5.546, -11.769, 21.148], [-8.129, -10.462, 20.962], [-5.478, -8.98, 21.27], [-5.829, -14.719, 21.184], [-3.68, -8.912, 22.392], [-8.945, -14.745, 22.306], [-6.615, -13.2, 22.412], [-8.824, -11.961, 22.498], [-6.583, -10.477, 22.519]]}}, {"contact_face": "(111)", "contact_strains_percent": [-4.9, -5.9], "area_angstrom2": 50.7, "formula": "C160H16Mo35N42", "electron_barrier_eV": 4.92, "hole_barrier_eV": 0.38, "interface_energy_J_per_m2": 0.81, "rough_electron_barriers_at_the_semiconductors_upper_and_lower_faces_from_the_field_in_its_middle_eV": [4.85, 4.99], "k_mesh": [6, 4, 1], "largest_force_eV_per_angstrom": 0.323, "relaxation_settled": true, "thickest_mixed_layer_angstrom": 0.0, "contact_atoms": 77, "contact_atoms_over_3.6_angstrom_from_the_semiconductors": 75, "structure_from_the_learned_potential": {"lattice_angstrom": [[-5.035, 0.0, 0.0], [-2.518, -10.071, 0.0], [1.384, -4.06, 36.452]], "species": ["N", "N", "N", "N", "N", "N", "N", "Mo", "Mo", "Mo", "Mo", "Mo", "Mo", "Mo", "N", "N", "N", "N", "N", "N", "N", "H", "H", "H", "H", "H", "H", "H", "H", "C", "C", "C", "C", "C", "C", "C", "C", "C", "C", "C", "C", "C", "C", "C", "C", "C", "C", "C", "C", "C", "C", "C", "C", "C", "C", "C", "C", "C", "C", "C", "C", "C", "C", "C", "C", "C", "C", "C", "C", "C", "C", "C", "C", "C", "C", "C", "C", "C", "C", "C", "C", "C", "C", "C", "C", "C", "C", "C", "C", "C", "C", "C", "C", "C", "C", "C", "C", "C", "C", "C", "C", "C", "C", "C", "C", "C", "C", "C", "C", "C", "C", "C", "C", "C", "C", "C", "C", "C", "C", "C", "C", "C", "C", "C", "C", "C", "C", "C", "C", "C", "C", "C", "C", "C", "C", "C", "C", "C", "C", "C", "C", "C", "C", "C", "C", "C", "C", "C", "C", "C", "C", "C", "C", "C", "C", "C", "C", "C", "C", "C", "C", "C", "C", "C", "C", "C", "C", "C", "C", "C", "C", "C", "C", "C", "C", "C", "C", "C", "C", "C", "C", "C", "C", "C", "C", "C", "C", "C", "C", "H", "H", "H", "H", "H", "H", "H", "H", "N", "N", "N", "N", "N", "N", "N", "Mo", "Mo", "Mo", "Mo", "Mo", "Mo", "Mo", "N", "N", "N", "N", "N", "N", "N", "Mo", "Mo", "Mo", "Mo", "Mo", "Mo", "Mo", "N", "N", "N", "N", "N", "N", "N", "Mo", "Mo", "Mo", "Mo", "Mo", "Mo", "Mo", "N", "N", "N", "N", "N", "N", "N", "Mo", "Mo", "Mo", "Mo", "Mo", "Mo", "Mo"], "cartesian_positions_angstrom": [[-1.322, -2.974, -13.829], [-6.207, -8.946, -13.597], [-3.654, -1.386, -13.633], [-6.124, -5.733, -13.76], [-3.61, -4.647, -13.767], [-3.826, -7.387, -13.808], [-3.768, -10.194, -13.805], [-4.351, -3.037, -12.564], [-6.87, -7.302, -12.517], [-1.554, -1.667, -12.253], [-4.065, -8.668, -12.211], [-1.519, -4.377, -12.165], [-4.028, -5.972, -12.152], [-6.552, -10.199, -11.873], [-2.668, -3.001, -11.436], [-5.185, -7.335, -11.402], [-5.049, -1.571, -11.165], [-2.484, -5.848, -11.137], [-4.914, -10.216, -11.123], [-5.002, -4.474, -11.17], [-2.524, -8.768, -11.116], [-6.297, -7.587, -8.948], [-3.786, -2.558, -8.96], [-3.774, -10.049, -8.937], [-1.252, -2.557, -8.952], [-3.773, -5.011, -8.943], [-3.775, -7.575, -8.943], [-1.259, -5.017, -8.94], [-6.304, -10.047, -8.928], [-6.296, -8.002, -7.939], [-3.772, -9.617, -7.938], [-3.778, -2.975, -7.951], [-1.257, -2.978, -7.947], [-1.258, -4.588, -7.939], [-6.293, -9.616, -7.93], [-3.772, -4.59, -7.94], [-3.775, -8.002, -7.94], [-5.037, -2.617, -7.131], [-5.035, -7.642, -7.128], [-5.032, -9.98, -7.126], [-2.515, -2.613, -7.137], [-5.034, -4.947, -7.131], [-2.517, -7.646, -7.122], [-2.519, -9.978, -7.122], [-2.516, -4.944, -7.122], [-2.517, -1.262, -6.319], [-5.033, -1.262, -6.318], [-5.034, -6.294, -6.314], [-2.519, -6.297, -6.311], [-2.518, -8.812, -6.133], [-5.037, -3.783, -6.14], [-5.034, -8.812, -6.139], [-2.516, -3.772, -6.14], [-3.774, -1.261, -5.39], [-3.779, -6.293, -5.387], [-1.258, -1.258, -5.389], [-6.291, -6.297, -5.389], [-6.293, -8.808, -5.287], [-1.259, -3.776, -5.29], [-3.777, -3.775, -5.29], [-3.777, -8.813, -5.288], [-3.775, -0.013, -4.45], [-6.294, -5.045, -4.449], [-3.776, -7.545, -4.449], [-3.779, -5.043, -4.447], [-1.259, -2.508, -4.45], [-6.295, -7.541, -4.444], [-1.258, -0.01, -4.446], [-3.776, -2.504, -4.448], [-5.036, -10.071, -3.561], [-5.036, -7.553, -3.561], [-5.036, -5.036, -3.561], [-2.518, -10.071, -3.561], [-2.518, -7.553, -3.561], [-2.518, -5.036, -3.561], [-2.518, -2.518, -3.561], [-5.036, -2.518, -3.561], [-5.036, -8.812, -2.67], [-5.036, -6.294, -2.67], [-5.036, -3.777, -2.67], [-2.518, -8.812, -2.67], [-2.518, -6.294, -2.67], [-2.518, -3.777, -2.67], [-2.518, -1.259, -2.67], [-5.036, -1.259, -2.67], [-1.259, -1.259, -1.78], [-3.777, -8.812, -1.78], [-3.777, -6.294, -1.78], [-3.777, -1.259, -1.78], [-6.294, -8.812, -1.78], [-6.294, -6.294, -1.78], [-1.259, -3.777, -1.78], [-3.777, -3.777, -1.78], [-3.777, -10.071, -0.89], [-3.777, -7.553, -0.89], [-3.777, -5.036, -0.89], [-3.777, 0.0, -0.89], [-6.294, -7.553, -0.89], [-6.294, -5.036, -0.89], [-1.259, -2.518, -0.89], [-3.777, -2.518, -0.89], [-5.036, -2.518, 0.0], [-2.518, -10.071, 0.0], [-2.518, -7.553, 0.0], [-2.518, -2.518, 0.0], [-5.036, -10.071, 0.0], [-5.036, -7.553, 0.0], [-5.036, -5.036, 0.0], [-2.518, -5.036, 0.0], [-5.036, -1.259, 0.89], [-2.518, -8.812, 0.89], [-2.518, -6.294, 0.89], [-2.518, -1.259, 0.89], [-5.036, -8.812, 0.89], [-5.036, -6.294, 0.89], [-5.036, -3.777, 0.89], [-2.518, -3.777, 0.89], [-3.777, -3.777, 1.78], [-3.777, -1.259, 1.78], [-6.294, -8.812, 1.78], [-1.259, -3.777, 1.78], [-1.259, -1.259, 1.78], [-3.777, -8.812, 1.78], [-3.777, -6.294, 1.78], [-6.294, -6.294, 1.78], [-3.777, -2.518, 2.67], [-6.294, -10.071, 2.67], [-6.294, -7.553, 2.67], [-1.259, -2.518, 2.67], [-3.777, -10.071, 2.67], [-3.777, -7.553, 2.67], [-3.777, -5.036, 2.67], [-1.259, -5.036, 2.67], [-2.518, -5.036, 3.561], [-2.518, -2.518, 3.561], [-5.036, -10.071, 3.561], [-5.036, -5.036, 3.561], [-5.036, -2.518, 3.561], [-2.518, -10.071, 3.561], [-2.518, -7.553, 3.561], [-5.036, -7.553, 3.561], [-5.04, -8.826, 4.448], [-5.037, -3.789, 4.447], [-2.523, -3.793, 4.45], [-5.037, -1.245, 4.448], [-5.039, -6.283, 4.451], [-2.519, -6.283, 4.447], [-2.52, -1.244, 4.45], [-2.525, -8.823, 4.448], [-3.784, -8.826, 5.338], [-3.782, -3.792, 5.338], [-1.261, -3.79, 5.335], [-3.779, -1.247, 5.337], [-3.778, -6.284, 5.336], [-6.298, -6.282, 5.336], [-6.299, -8.826, 5.337], [-1.26, -1.247, 5.338], [-6.304, -7.551, 6.175], [-3.787, -2.52, 6.177], [-1.268, -2.521, 6.177], [-3.784, -7.555, 6.176], [-3.779, -10.071, 6.276], [-3.787, -5.038, 6.28], [-6.304, -5.039, 6.278], [-3.779, 0.0, 6.279], [-2.526, -7.552, 7.026], [-5.045, -7.552, 7.024], [-2.526, -2.517, 7.026], [-5.048, -2.515, 7.025], [-2.524, -10.07, 7.205], [-2.524, -5.036, 7.206], [-5.034, -10.069, 7.208], [-5.046, -5.034, 7.209], [-2.522, -6.392, 8.014], [-2.525, -1.356, 8.018], [-5.048, -6.391, 8.018], [-2.527, -8.713, 8.016], [-5.038, -8.711, 8.018], [-5.048, -3.677, 8.02], [-2.527, -3.68, 8.021], [-5.05, -1.353, 8.019], [-3.78, -6.736, 8.828], [-6.301, -8.359, 8.832], [-3.787, -1.705, 8.828], [-1.267, -3.319, 8.837], [-3.783, -8.351, 8.835], [-6.303, -6.746, 8.83], [-1.272, -1.706, 8.837], [-3.786, -3.32, 8.835], [-3.776, -6.304, 9.828], [-3.778, -1.281, 9.832], [-1.268, -3.75, 9.838], [-6.298, -8.782, 9.838], [-3.791, -8.789, 9.833], [-1.274, -1.274, 9.839], [-6.298, -6.325, 9.835], [-3.789, -3.752, 9.836], [-4.801, -10.008, 11.92], [-2.368, -5.7, 12.024], [-2.284, -8.469, 11.974], [-4.89, -7.044, 12.04], [-4.78, -4.194, 12.013], [-2.364, -2.684, 12.024], [-4.896, -1.332, 12.077], [-3.287, -1.205, 12.953], [-3.304, -7.179, 12.987], [-5.772, -5.51, 13.061], [-3.203, -9.807, 13.091], [-5.774, -2.894, 13.078], [-3.036, -4.195, 13.081], [-5.65, -8.624, 13.136], [-6.563, -9.983, 14.547], [-4.022, -5.645, 14.57], [-4.03, -2.76, 14.578], [-4.027, -8.483, 14.56], [-6.542, -7.088, 14.585], [-1.521, -1.313, 14.585], [-1.506, -4.206, 14.57], [-5.686, -2.736, 15.868], [-3.194, -1.342, 15.884], [-3.196, -9.96, 15.875], [-5.679, -5.664, 15.865], [-3.219, -4.2, 15.874], [-5.711, -8.518, 15.875], [-3.186, -7.058, 15.894], [-1.568, -1.314, 17.244], [-6.537, -9.979, 17.22], [-4.015, -8.483, 17.23], [-1.521, -4.197, 17.149], [-4.019, -2.77, 17.304], [-6.585, -7.09, 17.238], [-4.015, -5.631, 17.293], [-5.003, -4.231, 18.671], [-2.14, -2.854, 18.653], [-4.999, -1.252, 18.669], [-5.013, -7.126, 18.693], [-2.147, -5.575, 18.638], [-4.72, -9.796, 18.731], [-2.208, -8.686, 18.735], [-0.583, -2.714, 20.111], [-3.169, -1.343, 19.837], [-3.178, -9.965, 20.19], [-5.663, -5.673, 20.148], [-3.294, -4.212, 19.891], [-5.693, -8.517, 20.189], [-3.18, -7.054, 19.854], [-3.835, -5.653, 21.41], [-1.632, -4.147, 21.378], [-3.837, -2.76, 21.397], [-3.847, -8.302, 21.487], [-6.694, -7.044, 21.489], [-1.636, -1.39, 21.481], [-6.352, -10.195, 21.481]]}, "structure_relaxed_in_r2scan": {"lattice_angstrom": [[-5.035, 0.0, 0.0], [-2.518, -10.071, 0.0], [1.373, -4.047, 36.944]], "species": ["N", "N", "N", "N", "N", "N", "N", "Mo", "Mo", "Mo", "Mo", "Mo", "Mo", "Mo", "N", "N", "N", "N", "N", "N", "N", "H", "H", "H", "H", "H", "H", "H", "H", "C", "C", "C", "C", "C", "C", "C", "C", "C", "C", "C", "C", "C", "C", "C", "C", "C", "C", "C", "C", "C", "C", "C", "C", "C", "C", "C", "C", "C", "C", "C", "C", "C", "C", "C", "C", "C", "C", "C", "C", "C", "C", "C", "C", "C", "C", "C", "C", "C", "C", "C", "C", "C", "C", "C", "C", "C", "C", "C", "C", "C", "C", "C", "C", "C", "C", "C", "C", "C", "C", "C", "C", "C", "C", "C", "C", "C", "C", "C", "C", "C", "C", "C", "C", "C", "C", "C", "C", "C", "C", "C", "C", "C", "C", "C", "C", "C", "C", "C", "C", "C", "C", "C", "C", "C", "C", "C", "C", "C", "C", "C", "C", "C", "C", "C", "C", "C", "C", "C", "C", "C", "C", "C", "C", "C", "C", "C", "C", "C", "C", "C", "C", "C", "C", "C", "C", "C", "C", "C", "C", "C", "C", "C", "C", "C", "C", "C", "C", "C", "C", "C", "C", "C", "C", "C", "C", "C", "C", "C", "C", "H", "H", "H", "H", "H", "H", "H", "H", "N", "N", "N", "N", "N", "N", "N", "Mo", "Mo", "Mo", "Mo", "Mo", "Mo", "Mo", "N", "N", "N", "N", "N", "N", "N", "Mo", "Mo", "Mo", "Mo", "Mo", "Mo", "Mo", "N", "N", "N", "N", "N", "N", "N", "Mo", "Mo", "Mo", "Mo", "Mo", "Mo", "Mo", "N", "N", "N", "N", "N", "N", "N", "Mo", "Mo", "Mo", "Mo", "Mo", "Mo", "Mo"], "cartesian_positions_angstrom": [[-1.313, -3.031, -14.026], [-6.253, -8.927, -13.8], [-3.728, -1.441, -13.817], [-6.199, -5.755, -13.964], [-3.675, -4.654, -13.962], [-3.806, -7.355, -14.016], [-3.808, -10.223, -14.057], [-4.437, -3.094, -12.654], [-6.971, -7.27, -12.621], [-1.598, -1.654, -12.481], [-4.121, -8.722, -12.468], [-1.579, -4.398, -12.357], [-4.095, -5.991, -12.337], [-6.577, -10.217, -11.991], [-2.706, -3.013, -11.649], [-5.226, -7.363, -11.626], [-5.084, -1.577, -11.369], [-2.537, -5.836, -11.289], [-4.905, -10.232, -11.314], [-5.054, -4.533, -11.325], [-2.572, -8.803, -11.347], [-6.298, -7.576, -8.947], [-3.775, -2.548, -8.955], [-3.777, -10.054, -8.948], [-1.257, -2.544, -8.952], [-3.779, -5.014, -8.951], [-3.773, -7.575, -8.949], [-1.259, -5.013, -8.952], [-6.292, -10.051, -8.941], [-6.297, -8.003, -7.941], [-3.777, -9.625, -7.945], [-3.776, -2.97, -7.947], [-1.259, -2.968, -7.946], [-1.262, -4.59, -7.946], [-6.297, -9.624, -7.938], [-3.777, -4.589, -7.946], [-3.777, -8.001, -7.943], [-5.034, -2.613, -7.135], [-5.036, -7.643, -7.134], [-5.037, -9.979, -7.133], [-2.519, -2.61, -7.136], [-5.037, -4.944, -7.137], [-2.519, -7.644, -7.13], [-2.521, -9.981, -7.13], [-2.521, -4.943, -7.132], [-2.517, -1.259, -6.324], [-5.038, -1.262, -6.323], [-5.036, -6.293, -6.324], [-2.518, -6.293, -6.322], [-2.518, -8.813, -6.142], [-5.034, -3.779, -6.143], [-5.036, -8.811, -6.144], [-2.52, -3.776, -6.143], [-3.778, -1.258, -5.394], [-3.778, -6.295, -5.394], [-1.261, -1.258, -5.395], [-6.293, -6.294, -5.395], [-6.294, -8.813, -5.294], [-1.259, -3.776, -5.294], [-3.777, -3.775, -5.294], [-3.777, -8.81, -5.294], [-3.777, -0.009, -4.451], [-6.295, -5.046, -4.451], [-3.777, -7.544, -4.45], [-3.777, -5.042, -4.453], [-1.258, -2.505, -4.452], [-6.294, -7.545, -4.452], [-1.258, -0.009, -4.452], [-3.776, -2.508, -4.452], [-5.036, -10.071, -3.561], [-5.036, -7.553, -3.561], [-5.036, -5.036, -3.561], [-2.518, -10.071, -3.561], [-2.518, -7.553, -3.561], [-2.518, -5.036, -3.561], [-2.518, -2.518, -3.561], [-5.036, -2.518, -3.561], [-5.036, -8.812, -2.67], [-5.036, -6.294, -2.67], [-5.036, -3.777, -2.67], [-2.518, -8.812, -2.67], [-2.518, -6.294, -2.67], [-2.518, -3.777, -2.67], [-2.518, -1.259, -2.67], [-5.036, -1.259, -2.67], [-1.259, -1.259, -1.78], [-3.777, -8.812, -1.78], [-3.777, -6.294, -1.78], [-3.777, -1.259, -1.78], [-6.294, -8.812, -1.78], [-6.294, -6.294, -1.78], [-1.259, -3.777, -1.78], [-3.777, -3.777, -1.78], [-3.777, -10.071, -0.89], [-3.777, -7.553, -0.89], [-3.777, -5.036, -0.89], [-3.777, 0.0, -0.89], [-6.294, -7.553, -0.89], [-6.294, -5.036, -0.89], [-1.259, -2.518, -0.89], [-3.777, -2.518, -0.89], [-5.036, -2.518, 0.0], [-2.518, -10.071, 0.0], [-2.518, -7.553, 0.0], [-2.518, -2.518, 0.0], [-5.036, -10.071, 0.0], [-5.036, -7.553, 0.0], [-5.036, -5.036, 0.0], [-2.518, -5.036, 0.0], [-5.036, -1.259, 0.89], [-2.518, -8.812, 0.89], [-2.518, -6.294, 0.89], [-2.518, -1.259, 0.89], [-5.036, -8.812, 0.89], [-5.036, -6.294, 0.89], [-5.036, -3.777, 0.89], [-2.518, -3.777, 0.89], [-3.777, -3.777, 1.78], [-3.777, -1.259, 1.78], [-6.294, -8.812, 1.78], [-1.259, -3.777, 1.78], [-1.259, -1.259, 1.78], [-3.777, -8.812, 1.78], [-3.777, -6.294, 1.78], [-6.294, -6.294, 1.78], [-3.777, -2.518, 2.67], [-6.294, -10.071, 2.67], [-6.294, -7.553, 2.67], [-1.259, -2.518, 2.67], [-3.777, -10.071, 2.67], [-3.777, -7.553, 2.67], [-3.777, -5.036, 2.67], [-1.259, -5.036, 2.67], [-2.518, -5.036, 3.561], [-2.518, -2.518, 3.561], [-5.036, -10.071, 3.561], [-5.036, -5.036, 3.561], [-5.036, -2.518, 3.561], [-2.518, -10.071, 3.561], [-2.518, -7.553, 3.561], [-5.036, -7.553, 3.561], [-5.039, -8.826, 4.453], [-5.04, -3.79, 4.453], [-2.523, -3.791, 4.453], [-5.037, -1.245, 4.453], [-5.038, -6.281, 4.452], [-2.52, -6.281, 4.453], [-2.517, -1.244, 4.453], [-2.521, -8.825, 4.452], [-3.78, -8.827, 5.342], [-3.781, -3.79, 5.343], [-1.263, -3.792, 5.342], [-3.777, -1.245, 5.34], [-3.779, -6.282, 5.342], [-6.296, -6.281, 5.342], [-6.299, -8.824, 5.342], [-1.259, -1.243, 5.343], [-6.294, -7.554, 6.182], [-3.776, -2.517, 6.18], [-1.255, -2.518, 6.178], [-3.777, -7.555, 6.18], [-3.776, -10.07, 6.287], [-3.77, -5.037, 6.289], [-6.29, -5.037, 6.288], [-3.778, 0.001, 6.285], [-2.519, -7.554, 7.03], [-5.034, -7.552, 7.033], [-2.514, -2.517, 7.027], [-5.034, -2.519, 7.032], [-2.519, -10.067, 7.213], [-2.51, -5.043, 7.218], [-5.035, -10.07, 7.212], [-5.03, -5.041, 7.215], [-2.521, -6.393, 8.025], [-2.512, -1.352, 8.017], [-5.035, -6.388, 8.026], [-2.517, -8.718, 8.024], [-5.034, -8.72, 8.02], [-5.032, -3.688, 8.02], [-2.512, -3.686, 8.017], [-5.029, -1.348, 8.017], [-3.778, -6.74, 8.84], [-6.291, -8.359, 8.832], [-3.771, -1.71, 8.824], [-1.254, -3.332, 8.835], [-3.777, -8.362, 8.835], [-6.295, -6.738, 8.836], [-1.254, -1.71, 8.824], [-3.77, -3.331, 8.83], [-3.783, -6.316, 9.846], [-3.773, -1.278, 9.826], [-1.255, -3.763, 9.838], [-6.292, -8.78, 9.839], [-3.779, -8.791, 9.839], [-1.26, -1.286, 9.83], [-6.298, -6.318, 9.843], [-3.773, -3.757, 9.835], [-4.816, -9.976, 11.99], [-2.384, -5.711, 12.202], [-2.308, -8.482, 12.107], [-4.924, -7.034, 12.203], [-4.773, -4.191, 12.222], [-2.368, -2.653, 12.25], [-4.918, -1.32, 12.259], [-3.339, -1.141, 13.078], [-3.375, -7.203, 13.14], [-5.807, -5.482, 13.236], [-3.268, -9.724, 13.205], [-5.789, -2.93, 13.278], [-2.988, -4.198, 13.264], [-5.665, -8.672, 13.299], [-6.581, -10.016, 14.768], [-4.043, -5.657, 14.82], [-4.054, -2.772, 14.83], [-4.032, -8.491, 14.766], [-6.57, -7.073, 14.84], [-1.546, -1.334, 14.838], [-1.531, -4.214, 14.816], [-5.713, -2.752, 16.107], [-3.206, -1.344, 16.148], [-3.234, -9.961, 16.082], [-5.704, -5.665, 16.105], [-3.233, -4.209, 16.122], [-5.756, -8.541, 16.069], [-3.205, -7.074, 16.154], [-1.532, -1.36, 17.441], [-6.613, -9.946, 17.414], [-4.112, -8.545, 17.412], [-1.489, -4.206, 17.416], [-4.025, -2.798, 17.496], [-6.558, -7.065, 17.448], [-4.021, -5.61, 17.501], [-5.074, -4.213, 18.983], [-2.176, -2.827, 18.905], [-5.056, -1.271, 18.954], [-5.06, -7.138, 18.964], [-2.183, -5.599, 18.9], [-4.753, -9.788, 19.034], [-2.224, -8.705, 19.033], [-0.657, -2.714, 20.378], [-3.176, -1.372, 20.144], [-3.205, -9.974, 20.435], [-5.705, -5.69, 20.386], [-3.277, -4.204, 20.171], [-5.716, -8.503, 20.438], [-3.173, -7.054, 20.153], [-3.874, -5.635, 21.664], [-1.719, -4.187, 21.693], [-3.875, -2.774, 21.667], [-3.882, -8.283, 21.722], [-6.758, -7.034, 21.788], [-1.704, -1.388, 21.777], [-6.392, -10.199, 21.7]]}}], "notes_on_the_results": {"notes": ["the relaxation of cell 1 stopped before it had settled, so those values aren't a fully relaxed interface's", "at this strain the contact's ideal crystal is unstable, and distorts in the cell as it does in the bulk; the interface energy is rough, since a thin film needn't distort just as that bulk does, and each 0.03 eV an atom between them is worth about 0.4 J/m², or 51% of the interface energy", "at hole barriers under 0.59 eV the Fermi level is inside r²SCAN's own valence band, whose holes may hold the barrier up", "the search could add or remove atoms at the chemical potentials given, as if from a reservoir, and the interface energy includes what that gained; had the two crystals been their only source, with pure elements left over, the same cells would give 0.79 J/m², or less if those elements reacted in turn", "the learned potential has this contact's own cell up to 44% from r²SCAN's, so its choice of cells is less sure"]}, "run_times": ["structure search with the learned potential PET-MAD, 4 runs (192 to 268 atoms): 1,131 to 2,517 s each on 16 vCPUs (AMD EPYC, Intel Xeon).", "r²SCAN relaxation in our DFT code, 2 runs (199 to 253 atoms): 778 to 1,518 s each on 16 vCPUs (Intel Xeon).", "r²SCAN single point in our DFT code (253 atoms): 1,993 s on 16 vCPUs (Intel Xeon).", "r²SCAN single points of the bulk references in our DFT code (2 atoms): 6 s on 16 vCPUs (AMD EPYC).", "relaxation of the strained bulk contact with the learned potential PET-MAD, 2 runs (2 atoms): 17 s each on 4 vCPUs (AMD EPYC).", "relaxations of a shaken bulk supercell with the learned potential PET-MAD, 2 runs (40 to 56 atoms): 54 to 64 s each on 16 vCPUs (Intel Xeon).", "r²SCAN relaxation of a bulk supercell of the contact in our DFT code, 2 runs (40 to 56 atoms): 77 to 499 s each on 16 vCPUs (AMD EPYC, Intel Xeon).", "r²SCAN single point of a bulk supercell of the contact in our DFT code, 4 runs (40 to 56 atoms): 24 to 134 s each on 16 vCPUs (AMD EPYC, Intel Xeon).", "relaxation with the learned potential PET-MAD (398 atoms): 84 s on 16 vCPUs (Intel Xeon).", "r²SCAN relaxation in our DFT code (398 atoms): 4,479 s on 16 vCPUs (Intel Xeon).", "r²SCAN single point in our DFT code (398 atoms): 944 s on 16 vCPUs (Intel Xeon)."]}